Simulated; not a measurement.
{"step": "WOBr4* → WBr4* + O*", "face": "W(110)", "about": "Part of a network of reactions for the thermal atomic layer deposition of W on itself. The slab was cut from the crystal at rev-vdW-DF2's lattice (a = 3.172 Å), and is 6.7 Å thick, with its lowest 50% of atoms held. In rev-vdW-DF2's tests of this slab with Cl, CO and an adatom, a finer k-mesh than the energies' moved an energy of adsorption by up to 0.04 eV (2.1%), a wider cell (where the site was the same) by 0.010 eV (0.5%), and more held layers by 0.02 eV (0.8%), where the percentages are of those energies' mean size.", "method": "Plane-wave PAW DFT in our DFT code. rev-vdW-DF2 made the structures and vibrations, from starts that learned potentials proposed, and r²SCAN+rVV10, optB88-vdW and RPBE are single points on those structures. optB88-vdW is close kin to rev-vdW-DF2, so their agreement shows little, and RPBE has no dispersion, so it binds large fragments too weakly. A star marks what is adsorbed. Each fragment is alone in its cell on a clean face, where a film that grows is crowded and rough. Energies are electronic, with no zero-point energy unless they say so. The slab is W64, with its lowest 32 atoms held, in a cell of 1.14 nm² by 25 Å, with a dipole correction. Its k-mesh is 3×3 for structures and 3×3 for energies, which are extrapolated from a Gaussian smearing of 0.2 eV. Each energy had a search for lower electronic states. rev-vdW-DF2's also tested for a magnet, and the other methods have spin only where it found one. Wavenumbers are with the slab held still, so by the reduced mass the stretch of a bond to one of its atoms is too low, by up to about half where that atom is much the lighter. Reactants and products are each at their lowest found, and apart, from runs that aren't among those timed here. Free molecules and solids were relaxed in rev-vdW-DF2 too, in cells and meshes of their own, and each method has one cutoff for them and the slab. Atoms count as bonded within 1.22 times the sum of their covalent radii plus 0.1 Å, and hollows of different stacking aren't told apart.", "search": "The learned potential PET-MAD began 18 scans and 40 guesses with the bonds half made, and refined the lowest, which it also tried at 24 other places. Another learned potential climbed from 32 copies of the lowest tops. DFT tried 4 of the lowest paths, and a lower one may exist. Moves between sites and conformers are taken to be faster than the step. One calculator jumped between all these structures, which is the likely cause of any warning on its trajectory's energy.", "known_errors": ["Against 15 barriers of small molecules on Ru, Rh, Ir and NiAl, derived from measurements (three are those of functionals that match molecular beams, one of them RPBE), the mean absolute error was 0.41 eV (46% of the mean size) in rev-vdW-DF2, 0.50 (55%) in r²SCAN+rVV10, 0.35 (39%) in optB88-vdW and 0.16 (18%) in RPBE. On average rev-vdW-DF2 put the 7 from the gas 0.56 eV (77%) too low, the 5 splittings on the surface 0.29 eV (31%) too low and the 3 recombinations 0.28 eV (22%) too high. In rev-vdW-DF2, 29 differences between them of over 0.2 eV (0.87 on average) were 58% off, and 86% had the right sign. So rev-vdW-DF2 missed our pass mark (0.2 eV and 25%, with differences under 50% off and 85% right in sign). RPBE met it. Trends between faces are barely tested. No measured case had a halogen, a precursor or a large ligand, or was on Mo or a silicide.", "In all 26 whole reactions that were checked against tabulated enthalpies (of metal halides, carbonyls and RuO₄), all four methods put the way from the gaseous precursor to the film too far uphill, by a mean 1.6 to 1.9 eV a molecule (47% to 57% of the mean size). Their spread doesn't show this error, and how it's shared among the steps is unknown.", "A random 162 steps were searched again on PET-MAD alone, about three times as hard and from another seed. In rev-vdW-DF2 its top was over 0.1 eV lower (about 14% of a typical barrier) in 24, and that much higher in 11. Only 10 of the lower ones were converged saddles that lead to the products, and those were at most 0.5 eV lower.", "As a test of the program alone, VASP made r²SCAN+rVV10 single points on the same structures for 1099 steps of smaller fragments without spin. Its barriers differed from our DFT code's by a mean 0.004 eV (0.6% of their mean size), and by at most 0.03."], "outcome": "On the lowest proposed path DFT couldn't converge this step's saddle, so the barrier is only an estimate, which may be too high or too low. The top is no stationary point: DFT relaxed it with its reacting coordinates held where PET-MAD's path was highest, and with springs on any other bond within the adsorbate that was about to part. ", "in_rev-vdW-DF2": {"apart": {"WBr4*": "W to 4 W; Br to 1 W (×2); Br to 3 W (×2)", "O*": "O to 3 W"}, "at_the_top": {"bonds_to_the_slab_Å": {"W1–W(s)": [2.53, 2.56, 3.15], "Br2–W(s)": [2.68, 2.7, 2.75], "Br3–W(s)": [2.7], "Br5–W(s)": [2.76, 2.81, 2.84], "O6–W(s)": [2.02, 2.15]}, "own_bonds_Å": {"W1–Br2": 3.02, "W1–Br3": 2.56, "W1–Br4": 2.52, "W1–Br5": 2.79, "W1–O6": 2.13}, "bader_charge_e": -1.9, "bader_charges_e": {"W1": 1.06, "Br2": -0.45, "Br3": -0.47, "Br4": -0.5, "Br5": -0.43, "O6": -1.11}, "work_function_eV": {"clean": 5.02, "with_it": 5.2}, "d_band_centre_of_the_bonded_atoms_when_clean_eV": 0.0, "largest_move_of_a_slab_atom_Å": 0.15, "wavenumbers_cm-1": "8i 30 44 49 66 79 87 93 104 114 126 134 158 194 217 226 390 491", "structure_Å": "W1 0.00 0.00 2.11; Br2 1.94 -2.32 2.14; Br3 -1.95 -1.49 2.84; Br4 1.07 0.29 4.37; Br5 -1.72 2.20 2.24; O6 1.18 1.67 1.49; W(s) -2.09 -1.32 0.15; W(s) 0.60 -1.36 0.02; W(s) -0.30 1.33 -0.03; W(s) 3.42 -1.35 0.03; W(s) 1.56 -3.96 0.03; W(s) -3.07 1.29 0.02; W(s) -1.26 3.91 0.02; W(s) 2.51 1.20 0.06"}}, "notes": ["WOBr4* has no energy, as it relaxed to WOBr2* + 2 Br*.", "No barrier was sought between the gas and its adsorbed state."], "run_times": ["a search for a fragment's poses with the learned potential PET-MAD (70 atoms): 943 s on 16 vCPUs (Intel Xeon).", "a search for a step's saddles with the learned potential PET-MAD (70 atoms): 1,481 s on 16 vCPUs (AMD EPYC).", "rev-vdW-DF2 search for a saddle and its ends in our DFT code, with the learned potential PET-MAD choosing the steps, 2 runs (70 atoms): 2,255 to 4,388 s each on 16 vCPUs (AMD EPYC).", "rev-vdW-DF2 relaxation of a slab in our DFT code (64 atoms): 78 s on 16 vCPUs (Intel Xeon).", "rev-vdW-DF2 single point on a slab in our DFT code, with a search for lower electronic states, 3 runs (64 to 70 atoms): 122 to 1,211 s each on 16 vCPUs (AMD EPYC, Intel Xeon).", "r²SCAN+rVV10 single point on a slab in our DFT code, with a search for lower electronic states, 2 runs (64 to 70 atoms): 151 to 177 s each on 16 vCPUs (AMD EPYC).", "optB88-vdW single point on a slab in our DFT code, with a search for lower electronic states, 2 runs (64 to 70 atoms): 45 to 55 s each on 16 vCPUs (AMD EPYC).", "RPBE single point on a slab in our DFT code, with a search for lower electronic states, 2 runs (64 to 70 atoms): 29 to 43 s each on 16 vCPUs (AMD EPYC).", "searches for saddles and their ends with a learned potential, and not DFT (70 atoms): 20 s on one shared H100.", "rev-vdW-DF2 force constants of an adsorbate by finite differences in our DFT code (70 atoms): 1,274 s on 16 vCPUs (AMD EPYC)."]}